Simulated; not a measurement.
{"material": "amorphous Ge₀.₆Zr₀.₄O₂ on GaN", "family": "amorphous insulators on GaN and silicon carbide", "design": {"channel": "GaN", "host": "Ge", "guest": "Zr", "share": 0.4, "nitrogen": 0}, "what": "one periodic stack of amorphous Ge₀.₆Zr₀.₄O₂ and GaN(0001), with two interfaces", "formula": "Ga120Zr15Ge23H18N120O85", "method": "Quenched from the melt with the learned potential PET-MAD, and partly relaxed in r²SCAN with the channel's inner planes held. The barriers use this stack's line-up, HSE06 edges for the channel, and dielectric-dependent PBE0 edges for the vibrating glass. The channel is two mirrored halves, whose backs are capped with hydrogen and face each other across a gap.", "check_against_measurements": {"summary": "Barriers for holes were compared with 18 photoemission values from three groups, mostly of simple oxides on GaN. A change of insulator within one group's values was 0.63 eV off, against 1.03 eV for predicting no change, but among the metal oxides alone it was hardly better than predicting no change. Barriers for electrons failed the same check (1.6 eV off, no better than no change), and oxynitrides, the interface's own dipole and the other properties are unchecked.", "properties": {"barrier for holes": {"bar": "missed, with an error in a change of 0.63 eV, where 0.5 was allowed and predicting no change gives 1.03", "least_change_taken_as_resolved": "0.65 eV"}}, "failed": {"barrier for electrons": "an error in a change of 1.63 eV, against a bar of 0.50 and 1.60 for predicting no change"}}, "known_limit": "Against 12 measured cases on GaN and SiC, ten of this method's conduction edges were within about 0.8 eV, as often high as low. MgO's was about 3 eV too low, and that of an oxide of Al and Ti 1.5 eV too high. So a change in the barrier for electrons between insulators was no better than predicting none.", "caveats": ["By our own rule, a cell is partly crystallised if its cations' strongest Bragg peak is over half a perfect crystal's. Glassy ones have 0.15 to 0.4 of it, and some lie between.", "The hybrid's gaps of these glasses can miss those of real films by about 2 eV either way. Silica's is 9.9 eV against a measured 8.9 (Afanas'ev and Stesmans, 2000), and MgO's barriers on GaN are 2.3 eV for holes and 0.1 for electrons, against a measured 1.2 and 2.8 (Supardan and colleagues, 2019)."], "quench_ps": 13.8, "partly_crystallised": false, "strongest_bragg_peak_of_the_cations": 0.231, "barriers_ev": {"electrons": 1.723, "holes": 1.456}, "r2scan_gap_at_one_k_point_ev": 2.329, "largest_force_left_ev_angstrom": 0.093, "structure_from_learned_potential": {"lattice_angstrom": [[9.567, 5.524, 0.0], [-9.567, 5.524, 0.0], [0.0, 0.0, 47.34]], "sites_fractional": [["Ga", 0.0069, 0.5029, 0.5935], ["Ga", 0.1676, 0.8373, 0.5916], ["Ga", 0.0028, 0.0022, 0.5907], ["Ga", 0.1665, 0.3345, 0.591], ["Ga", 0.3334, 0.6696, 0.5911], ["Ga", 0.3363, 0.1721, 0.5917], ["Ga", 0.498, 0.4998, 0.5935], ["Ga", 0.6675, 0.8323, 0.5928], ["Ga", 0.5014, 0.0046, 0.5897], ["Ga", 0.6741, 0.3433, 0.5947], ["Ga", 0.8314, 0.675, 0.5939], ["Ga", 0.8397, 0.169, 0.5938], ["N", 0.1692, 0.672, 0.5788], ["N", 0.3351, 0.0048, 0.5782], ["N", 0.1696, 0.1675, 0.5778], ["N", 0.3327, 0.5033, 0.579], ["N", 0.5007, 0.836, 0.5786], ["N", 0.5049, 0.336, 0.5794], ["N", 0.6612, 0.6645, 0.5787], ["N", 0.8331, 0.9994, 0.579], ["N", 0.672, 0.1725, 0.5809], ["N", 0.8417, 0.5105, 0.5805], ["N", 0.0006, 0.8347, 0.5787], ["N", 0.0004, 0.3351, 0.5782], ["Ga", 0.1665, 0.6669, 0.5377], ["Ga", 0.333, 0.0007, 0.5373], ["Ga", 0.1672, 0.1666, 0.5372], ["Ga", 0.3336, 0.5003, 0.5378], ["Ga", 0.5003, 0.8331, 0.5375], ["Ga", 0.5012, 0.334, 0.5382], ["Ga", 0.6658, 0.666, 0.5379], ["Ga", 0.8329, 1.0, 0.538], ["Ga", 0.6687, 0.1688, 0.5385], ["Ga", 0.8349, 0.502, 0.5388], ["Ga", 0.9994, 0.8328, 0.5377], ["Ga", 0.9999, 0.3336, 0.5377], ["N", 0.0, 0.5, 0.5243], ["N", 0.1667, 0.8333, 0.5243], ["N", 0.0, 0.0, 0.5243], ["N", 0.1667, 0.3333, 0.5243], ["N", 0.3333, 0.6667, 0.5243], ["N", 0.3333, 0.1667, 0.5243], ["N", 0.5, 0.5, 0.5243], ["N", 0.6667, 0.8333, 0.5243], ["N", 0.5, 0.0, 0.5243], ["N", 0.6667, 0.3333, 0.5243], ["N", 0.8333, 0.6667, 0.5243], ["N", 0.8333, 0.1667, 0.5243], ["Ga", 0.0, 0.5, 0.483], ["Ga", 0.1667, 0.8333, 0.483], ["Ga", 0.0, 0.0, 0.483], ["Ga", 0.1667, 0.3333, 0.483], ["Ga", 0.3333, 0.6667, 0.483], ["Ga", 0.3333, 0.1667, 0.483], ["Ga", 0.5, 0.5, 0.483], ["Ga", 0.6667, 0.8333, 0.483], ["Ga", 0.5, 0.0, 0.483], ["Ga", 0.6667, 0.3333, 0.483], ["Ga", 0.8333, 0.6667, 0.483], ["Ga", 0.8333, 0.1667, 0.483], ["N", 0.1667, 0.6667, 0.4694], ["N", 0.3333, 1.0, 0.4694], ["N", 0.1667, 0.1667, 0.4694], ["N", 0.3333, 0.5, 0.4694], ["N", 0.5, 0.8333, 0.4694], ["N", 0.5, 0.3333, 0.4694], ["N", 0.6667, 0.6667, 0.4694], ["N", 0.8333, 1.0, 0.4694], ["N", 0.6667, 0.1667, 0.4694], ["N", 0.8333, 0.5, 0.4694], ["N", 0.0, 0.8333, 0.4694], ["N", 1.0, 0.3333, 0.4694], ["Ga", 0.1667, 0.6667, 0.4281], ["Ga", 0.3333, 1.0, 0.4281], ["Ga", 0.1667, 0.1667, 0.4281], ["Ga", 0.3333, 0.5, 0.4281], ["Ga", 0.5, 0.8333, 0.4281], ["Ga", 0.5, 0.3333, 0.4281], ["Ga", 0.6667, 0.6667, 0.4281], ["Ga", 0.8333, 1.0, 0.4281], ["Ga", 0.6667, 0.1667, 0.4281], ["Ga", 0.8333, 0.5, 0.4281], ["Ga", 0.0, 0.8333, 0.4281], ["Ga", 1.0, 0.3333, 0.4281], ["N", 0.0, 0.5, 0.4146], ["N", 0.1667, 0.8333, 0.4146], ["N", 0.0, 0.0, 0.4146], ["N", 0.1667, 0.3333, 0.4146], ["N", 0.3333, 0.6667, 0.4146], ["N", 0.3333, 0.1667, 0.4146], ["N", 0.5, 0.5, 0.4146], ["N", 0.6667, 0.8333, 0.4146], ["N", 0.5, 0.0, 0.4146], ["N", 0.6667, 0.3333, 0.4146], ["N", 0.8333, 0.6667, 0.4146], ["N", 0.8333, 0.1667, 0.4146], ["Ga", 0.0, 0.5, 0.3732], ["Ga", 0.1667, 0.8333, 0.3732], ["Ga", 0.0, 0.0, 0.3732], ["Ga", 0.1667, 0.3333, 0.3732], ["Ga", 0.3333, 0.6667, 0.3732], ["Ga", 0.3333, 0.1667, 0.3732], ["Ga", 0.5, 0.5, 0.3732], ["Ga", 0.6667, 0.8333, 0.3732], ["Ga", 0.5, 0.0, 0.3732], ["Ga", 0.6667, 0.3333, 0.3732], ["Ga", 0.8333, 0.6667, 0.3732], ["Ga", 0.8333, 0.1667, 0.3732], ["N", 0.1667, 0.6667, 0.3597], ["N", 0.3333, 1.0, 0.3597], ["N", 0.1667, 0.1667, 0.3597], ["N", 0.3333, 0.5, 0.3597], ["N", 0.5, 0.8333, 0.3597], ["N", 0.5, 0.3333, 0.3597], ["N", 0.6667, 0.6667, 0.3597], ["N", 0.8333, 1.0, 0.3597], ["N", 0.6667, 0.1667, 0.3597], ["N", 0.8333, 0.5, 0.3597], ["N", 0.0, 0.8333, 0.3597], ["N", 1.0, 0.3333, 0.3597], ["H", 0.3333, 1.0, 0.3382], ["H", 0.1667, 0.1667, 0.3382], ["H", 0.3333, 0.5, 0.3382], ["H", 0.5, 0.8333, 0.3382], ["H", 0.6667, 0.6667, 0.3382], ["H", 0.6667, 0.1667, 0.3382], ["H", 0.8333, 0.5, 0.3382], ["H", 0.0, 0.8333, 0.3382], ["H", 1.0, 0.3333, 0.3382], ["Ga", 0.0056, 0.5048, 0.9998], ["Ga", 0.1688, 0.8371, 0.9998], ["Ga", 0.003, 0.0027, 0.0009], ["Ga", 0.1691, 0.3335, 0.0016], ["Ga", 0.3381, 0.6657, 0.0021], ["Ga", 0.3388, 0.1696, 0.0011], ["Ga", 0.5077, 0.4983, 0.9984], ["Ga", 0.6705, 0.8339, 0.0019], ["Ga", 0.4974, 0.9963, 0.0008], ["Ga", 0.6726, 0.3346, 0.9975], ["Ga", 0.8361, 0.6646, 0.9976], ["Ga", 0.8375, 0.1669, 0.9983], ["N", 0.1725, 0.6715, 0.0137], ["N", 0.3336, 1.0, 0.0145], ["N", 0.1703, 0.1684, 0.0146], ["N", 0.3402, 0.4988, 0.0131], ["N", 0.5031, 0.833, 0.0145], ["N", 0.5082, 0.3345, 0.0134], ["N", 0.6718, 0.666, 0.013], ["N", 0.8363, 0.0026, 0.0139], ["N", 0.6687, 0.1657, 0.0113], ["N", 0.8367, 0.5008, 0.0129], ["N", 0.9985, 0.8321, 0.0127], ["N", 0.0012, 0.3356, 0.0135], ["Ga", 0.1671, 0.6675, 0.0548], ["Ga", 0.3329, 0.9997, 0.0551], ["Ga", 0.1673, 0.1668, 0.0552], ["Ga", 0.3349, 0.4995, 0.0547], ["Ga", 0.5005, 0.8336, 0.0554], ["Ga", 0.5017, 0.3338, 0.0544], ["Ga", 0.6677, 0.6659, 0.0543], ["Ga", 0.8341, 0.0011, 0.0549], ["Ga", 0.6675, 0.1674, 0.0538], ["Ga", 0.8335, 0.5002, 0.0541], ["Ga", 0.9991, 0.8325, 0.0543], ["Ga", 0.9996, 0.3336, 0.0546], ["N", 0.0, 0.5, 0.0684], ["N", 0.1667, 0.8333, 0.0684], ["N", 0.0, 0.0, 0.0684], ["N", 0.1667, 0.3333, 0.0684], ["N", 0.3333, 0.6667, 0.0684], ["N", 0.3333, 0.1667, 0.0684], ["N", 0.5, 0.5, 0.0684], ["N", 0.6667, 0.8333, 0.0684], ["N", 0.5, 0.0, 0.0684], ["N", 0.6667, 0.3333, 0.0684], ["N", 0.8333, 0.6667, 0.0684], ["N", 0.8333, 0.1667, 0.0684], ["Ga", 0.0, 0.5, 0.1097], ["Ga", 0.1667, 0.8333, 0.1097], ["Ga", 0.0, 0.0, 0.1097], ["Ga", 0.1667, 0.3333, 0.1097], ["Ga", 0.3333, 0.6667, 0.1097], ["Ga", 0.3333, 0.1667, 0.1097], ["Ga", 0.5, 0.5, 0.1097], ["Ga", 0.6667, 0.8333, 0.1097], ["Ga", 0.5, 0.0, 0.1097], ["Ga", 0.6667, 0.3333, 0.1097], ["Ga", 0.8333, 0.6667, 0.1097], ["Ga", 0.8333, 0.1667, 0.1097], ["N", 0.1667, 0.6667, 0.1232], ["N", 0.3333, 1.0, 0.1232], ["N", 0.1667, 0.1667, 0.1232], ["N", 0.3333, 0.5, 0.1232], ["N", 0.5, 0.8333, 0.1232], ["N", 0.5, 0.3333, 0.1232], ["N", 0.6667, 0.6667, 0.1232], ["N", 0.8333, 1.0, 0.1232], ["N", 0.6667, 0.1667, 0.1232], ["N", 0.8333, 0.5, 0.1232], ["N", 0.0, 0.8333, 0.1232], ["N", 1.0, 0.3333, 0.1232], ["Ga", 0.1667, 0.6667, 0.1646], ["Ga", 0.3333, 1.0, 0.1646], ["Ga", 0.1667, 0.1667, 0.1646], ["Ga", 0.3333, 0.5, 0.1646], ["Ga", 0.5, 0.8333, 0.1646], ["Ga", 0.5, 0.3333, 0.1646], ["Ga", 0.6667, 0.6667, 0.1646], ["Ga", 0.8333, 1.0, 0.1646], ["Ga", 0.6667, 0.1667, 0.1646], ["Ga", 0.8333, 0.5, 0.1646], ["Ga", 0.0, 0.8333, 0.1646], ["Ga", 1.0, 0.3333, 0.1646], ["N", 0.0, 0.5, 0.1781], ["N", 0.1667, 0.8333, 0.1781], ["N", 0.0, 0.0, 0.1781], ["N", 0.1667, 0.3333, 0.1781], ["N", 0.3333, 0.6667, 0.1781], ["N", 0.3333, 0.1667, 0.1781], ["N", 0.5, 0.5, 0.1781], ["N", 0.6667, 0.8333, 0.1781], ["N", 0.5, 0.0, 0.1781], ["N", 0.6667, 0.3333, 0.1781], ["N", 0.8333, 0.6667, 0.1781], ["N", 0.8333, 0.1667, 0.1781], ["Ga", 0.0, 0.5, 0.2194], ["Ga", 0.1667, 0.8333, 0.2194], ["Ga", 0.0, 0.0, 0.2194], ["Ga", 0.1667, 0.3333, 0.2194], ["Ga", 0.3333, 0.6667, 0.2194], ["Ga", 0.3333, 0.1667, 0.2194], ["Ga", 0.5, 0.5, 0.2194], ["Ga", 0.6667, 0.8333, 0.2194], ["Ga", 0.5, 0.0, 0.2194], ["Ga", 0.6667, 0.3333, 0.2194], ["Ga", 0.8333, 0.6667, 0.2194], ["Ga", 0.8333, 0.1667, 0.2194], ["N", 0.1667, 0.6667, 0.233], ["N", 0.3333, 1.0, 0.233], ["N", 0.1667, 0.1667, 0.233], ["N", 0.3333, 0.5, 0.233], ["N", 0.5, 0.8333, 0.233], ["N", 0.5, 0.3333, 0.233], ["N", 0.6667, 0.6667, 0.233], ["N", 0.8333, 1.0, 0.233], ["N", 0.6667, 0.1667, 0.233], ["N", 0.8333, 0.5, 0.233], ["N", 0.0, 0.8333, 0.233], ["N", 1.0, 0.3333, 0.233], ["H", 0.3333, 1.0, 0.2545], ["H", 0.1667, 0.1667, 0.2545], ["H", 0.3333, 0.5, 0.2545], ["H", 0.5, 0.8333, 0.2545], ["H", 0.6667, 0.6667, 0.2545], ["H", 0.6667, 0.1667, 0.2545], ["H", 0.8333, 0.5, 0.2545], ["H", 0.0, 0.8333, 0.2545], ["H", 1.0, 0.3333, 0.2545], ["O", 0.0403, 0.8711, 0.9106], ["O", 0.6752, 0.629, 0.9135], ["O", 0.1872, 0.8861, 0.7619], ["Zr", 0.6302, 0.7459, 0.84], ["Ge", 0.8799, 0.5375, 0.811], ["Zr", 0.5173, 0.1794, 0.891], ["O", 0.5267, 0.1547, 0.7842], ["O", 0.5197, 0.8907, 0.6813], ["Ge", 0.4275, 0.6256, 0.7784], ["O", 0.7606, 0.9348, 0.8273], ["O", 0.3859, 0.9473, 0.8119], ["O", 0.8235, 0.3279, 0.8811], ["Ge", 0.802, 0.1435, 0.6811], ["Ge", 0.4332, 0.955, 0.7037], ["O", 0.184, 0.6996, 0.8646], ["O", 0.3788, 0.2763, 0.8844], ["O", 0.538, 0.3547, 0.6787], ["Zr", 0.3854, 0.9335, 0.7686], ["O", 0.9569, 0.6905, 0.7911], ["O", 0.704, 0.3596, 0.9579], ["O", 0.5031, 0.8278, 0.9146], ["O", 0.485, 0.7598, 0.8598], ["O", 0.8776, 0.1803, 0.6315], ["O", 0.7513, 0.0276, 0.7729], ["Ge", 0.5239, 0.104, 0.8242], ["O", 0.0938, 0.3888, 0.8611], ["O", 0.2464, 0.742, 0.9208], ["Ge", 0.0184, 0.1709, 0.9443], ["Ge", 0.6975, 0.3733, 0.6672], ["Ge", 0.8422, 0.6701, 0.6997], ["O", 0.163, 0.6536, 0.6806], ["O", 0.9456, 0.8178, 0.6785], ["O", 0.49, 0.0297, 0.8617], ["Zr", 0.6699, 0.8039, 0.9248], ["O", 0.3429, 0.6576, 0.9621], ["O", 0.8625, 0.1729, 0.9591], ["Ge", 0.6678, 0.4908, 0.9411], ["Zr", 0.8192, 0.2969, 0.922], ["Ge", 0.1945, 0.5608, 0.6545], ["O", 0.1457, 0.1826, 0.6746], ["O", 0.0314, 0.5372, 0.9615], ["O", 0.0196, 0.0281, 0.9622], ["Ge", 0.6676, 0.3009, 0.7678], ["O", 0.5916, 0.534, 0.8573], ["Ge", 0.0226, 0.1769, 0.6487], ["O", 0.4289, 0.7812, 0.7726], ["O", 0.8465, 0.561, 0.8467], ["O", 0.4674, 0.984, 0.6303], ["O", 0.8455, 0.9633, 0.9113], ["O", 0.0085, 0.2044, 0.7389], ["O", 0.6436, 0.8615, 0.6307], ["O", 0.1456, 0.8463, 0.9607], ["O", 0.8555, 0.0122, 0.6699], ["Zr", 0.1452, 0.3155, 0.7088], ["O", 0.7048, 0.1578, 0.8226], ["O", 0.6664, 0.8312, 0.9635], ["O", 0.292, 0.3517, 0.84], ["Ge", 0.9506, 0.9279, 0.8878], ["O", 0.7446, 0.0742, 0.7148], ["O", 0.0016, 0.4837, 0.8206], ["O", 0.9801, 0.2779, 0.6798], ["O", 0.6145, 0.3717, 0.7415], ["Zr", 0.3662, 0.8268, 0.8782], ["Zr", 0.0226, 0.6816, 0.9322], ["O", 0.209, 0.5013, 0.7252], ["Ge", 0.1838, 0.6372, 0.7172], ["Zr", 0.1777, 0.2825, 0.8837], ["Zr", 0.5322, 0.4676, 0.7221], ["Ge", 0.8777, 0.8757, 0.6522], ["O", 0.0067, 0.276, 0.916], ["O", 0.049, 0.0758, 0.868], ["O", 0.7986, 0.7421, 0.6277], ["O", 0.3464, 0.1608, 0.6321], ["O", 0.7227, 0.4216, 0.7957], ["O", 0.6571, 0.4031, 0.9068], ["Zr", 0.2141, 0.0319, 0.9362], ["Zr", 0.1257, 0.387, 0.8191], ["O", 0.807, 0.7754, 0.869], ["O", 0.8369, 0.6404, 0.9565], ["O", 0.9019, 0.7361, 0.7341], ["O", 0.0481, 0.6068, 0.7399], ["O", 0.3404, 0.3434, 0.7066], ["O", 0.6701, 0.6332, 0.7001], ["Ge", 0.0271, 0.7365, 0.7569], ["O", 0.9756, 0.206, 0.8068], ["O", 0.2839, 0.469, 0.9052], ["O", 0.636, 0.1386, 0.9158], ["O", 0.3469, 0.6948, 0.6331], ["O", 0.3387, 0.0053, 0.6811], ["O", 0.1485, 0.1623, 0.9201], ["O", 0.0321, 0.5122, 0.9115], ["O", 0.1517, 0.3342, 0.9625], ["Ge", 0.446, 0.3591, 0.8518], ["O", 0.341, 0.1643, 0.9631], ["O", 0.4781, 0.5603, 0.7503], ["O", 0.0664, 0.4979, 0.6295], ["O", 0.902, 0.6132, 0.896], ["O", 0.8145, 0.2939, 0.7561], ["O", 0.7185, 0.3992, 0.6311], ["Ge", 0.8348, 0.1513, 0.7461], ["O", 0.5218, 0.2546, 0.8423], ["Zr", 0.3521, 0.3366, 0.6596], ["Ge", 0.4989, 0.8514, 0.6457], ["Ge", 0.3943, 0.817, 0.9434], ["O", 0.5355, 0.4968, 0.96], ["O", 0.3207, 0.8064, 0.7243], ["Ge", 0.3173, 0.9985, 0.645], ["O", 0.1747, 0.8568, 0.6304], ["O", 0.6886, 0.2072, 0.673], ["O", 0.5466, 0.649, 0.8054], ["O", 0.2627, 0.4682, 0.671], ["O", 0.4977, 0.0577, 0.7331], ["O", 0.2614, 0.501, 0.7905], ["O", 0.3465, 0.0209, 0.9075], ["Ge", 0.7462, 0.588, 0.8807], ["Ge", 0.7981, 0.082, 0.8083], ["O", 0.1732, 0.2985, 0.6284], ["Zr", 0.179, 0.4946, 0.9343], ["Zr", 0.9907, 0.5091, 0.8678], ["O", 0.4566, 0.9645, 0.9629], ["O", 0.0085, 0.0143, 0.6305], ["O", 0.4642, 0.4695, 0.6307], ["O", 0.8353, 0.5153, 0.6862]]}, "structure_after_r2scan": {"lattice_angstrom": [[9.567, 5.524, 0.0], [-9.567, 5.524, 0.0], [0.0, 0.0, 47.34]], "sites_fractional": [["Ga", 0.0036, 0.5006, 0.5936], ["Ga", 0.1644, 0.835, 0.5919], ["Ga", 0.9994, 1.0, 0.5912], ["Ga", 0.1634, 0.3321, 0.5913], ["Ga", 0.33, 0.6671, 0.5915], ["Ga", 0.3336, 0.1701, 0.5919], ["Ga", 0.4951, 0.498, 0.5941], ["Ga", 0.6635, 0.831, 0.5928], ["Ga", 0.4989, 0.003, 0.59], ["Ga", 0.6708, 0.3404, 0.595], ["Ga", 0.8279, 0.6732, 0.5942], ["Ga", 0.8369, 0.1679, 0.5936], ["N", 0.1665, 0.6701, 0.579], ["N", 0.3325, 0.0028, 0.5785], ["N", 0.1667, 0.1653, 0.5781], ["N", 0.3299, 0.5014, 0.5792], ["N", 0.497, 0.8341, 0.5789], ["N", 0.5021, 0.3344, 0.5797], ["N", 0.6584, 0.6633, 0.5789], ["N", 0.8303, 0.9975, 0.5791], ["N", 0.669, 0.1705, 0.5808], ["N", 0.8381, 0.5083, 0.581], ["N", 0.9977, 0.8331, 0.579], ["N", 0.9985, 0.3339, 0.5782], ["Ga", 0.1663, 0.6667, 0.5378], ["Ga", 0.3327, 0.0005, 0.5374], ["Ga", 0.1668, 0.1663, 0.5373], ["Ga", 0.3333, 0.5001, 0.5379], ["Ga", 0.4998, 0.833, 0.5375], ["Ga", 0.5009, 0.3339, 0.5384], ["Ga", 0.6654, 0.6658, 0.5381], ["Ga", 0.8327, 0.9998, 0.538], ["Ga", 0.6682, 0.1685, 0.5385], ["Ga", 0.8345, 0.5018, 0.539], ["Ga", 0.9991, 0.8327, 0.5379], ["Ga", 0.9998, 0.3335, 0.5377], ["N", 0.0, 0.5, 0.5243], ["N", 0.1667, 0.8333, 0.5243], ["N", 0.0, 0.0, 0.5243], ["N", 0.1667, 0.3333, 0.5243], ["N", 0.3333, 0.6667, 0.5243], ["N", 0.3333, 0.1667, 0.5243], ["N", 0.5, 0.5, 0.5243], ["N", 0.6667, 0.8333, 0.5243], ["N", 0.5, 0.0, 0.5243], ["N", 0.6667, 0.3333, 0.5243], ["N", 0.8333, 0.6667, 0.5243], ["N", 0.8333, 0.1667, 0.5243], ["Ga", 0.0, 0.5, 0.483], ["Ga", 0.1667, 0.8333, 0.483], ["Ga", 0.0, 0.0, 0.483], ["Ga", 0.1667, 0.3333, 0.483], ["Ga", 0.3333, 0.6667, 0.483], ["Ga", 0.3333, 0.1667, 0.483], ["Ga", 0.5, 0.5, 0.483], ["Ga", 0.6667, 0.8333, 0.483], ["Ga", 0.5, 0.0, 0.483], ["Ga", 0.6667, 0.3333, 0.483], ["Ga", 0.8333, 0.6667, 0.483], ["Ga", 0.8333, 0.1667, 0.483], ["N", 0.1667, 0.6667, 0.4694], ["N", 0.3333, 1.0, 0.4694], ["N", 0.1667, 0.1667, 0.4694], ["N", 0.3333, 0.5, 0.4694], ["N", 0.5, 0.8333, 0.4694], ["N", 0.5, 0.3333, 0.4694], ["N", 0.6667, 0.6667, 0.4694], ["N", 0.8333, 1.0, 0.4694], ["N", 0.6667, 0.1667, 0.4694], ["N", 0.8333, 0.5, 0.4694], ["N", 0.0, 0.8333, 0.4694], ["N", 1.0, 0.3333, 0.4694], ["Ga", 0.1667, 0.6667, 0.4281], ["Ga", 0.3333, 1.0, 0.4281], ["Ga", 0.1667, 0.1667, 0.4281], ["Ga", 0.3333, 0.5, 0.4281], ["Ga", 0.5, 0.8333, 0.4281], ["Ga", 0.5, 0.3333, 0.4281], ["Ga", 0.6667, 0.6667, 0.4281], ["Ga", 0.8333, 1.0, 0.4281], ["Ga", 0.6667, 0.1667, 0.4281], ["Ga", 0.8333, 0.5, 0.4281], ["Ga", 0.0, 0.8333, 0.4281], ["Ga", 1.0, 0.3333, 0.4281], ["N", 0.0, 0.5, 0.4146], ["N", 0.1667, 0.8333, 0.4146], ["N", 0.0, 0.0, 0.4146], ["N", 0.1667, 0.3333, 0.4146], ["N", 0.3333, 0.6667, 0.4146], ["N", 0.3333, 0.1667, 0.4146], ["N", 0.5, 0.5, 0.4146], ["N", 0.6667, 0.8333, 0.4146], ["N", 0.5, 0.0, 0.4146], ["N", 0.6667, 0.3333, 0.4146], ["N", 0.8333, 0.6667, 0.4146], ["N", 0.8333, 0.1667, 0.4146], ["Ga", 0.0, 0.5, 0.3732], ["Ga", 0.1667, 0.8333, 0.3732], ["Ga", 0.0, 0.0, 0.3732], ["Ga", 0.1667, 0.3333, 0.3732], ["Ga", 0.3333, 0.6667, 0.3732], ["Ga", 0.3333, 0.1667, 0.3732], ["Ga", 0.5, 0.5, 0.3732], ["Ga", 0.6667, 0.8333, 0.3732], ["Ga", 0.5, 0.0, 0.3732], ["Ga", 0.6667, 0.3333, 0.3732], ["Ga", 0.8333, 0.6667, 0.3732], ["Ga", 0.8333, 0.1667, 0.3732], ["N", 0.1667, 0.6667, 0.3597], ["N", 0.3333, 1.0, 0.3597], ["N", 0.1667, 0.1667, 0.3597], ["N", 0.3333, 0.5, 0.3597], ["N", 0.5, 0.8333, 0.3597], ["N", 0.5, 0.3333, 0.3597], ["N", 0.6667, 0.6667, 0.3597], ["N", 0.8333, 1.0, 0.3597], ["N", 0.6667, 0.1667, 0.3597], ["N", 0.8333, 0.5, 0.3597], ["N", 0.0, 0.8333, 0.3597], ["N", 1.0, 0.3333, 0.3597], ["H", 0.3333, 1.0, 0.3382], ["H", 0.1667, 0.1667, 0.3382], ["H", 0.3333, 0.5, 0.3382], ["H", 0.5, 0.8333, 0.3382], ["H", 0.6667, 0.6667, 0.3382], ["H", 0.6667, 0.1667, 0.3382], ["H", 0.8333, 0.5, 0.3382], ["H", 0.0, 0.8333, 0.3382], ["H", 1.0, 0.3333, 0.3382], ["Ga", 0.0036, 0.5032, 0.0001], ["Ga", 0.1669, 0.8354, 0.9997], ["Ga", 0.0008, 0.0004, 0.0012], ["Ga", 0.1667, 0.3315, 0.0017], ["Ga", 0.3361, 0.6639, 0.0021], ["Ga", 0.3364, 0.1674, 0.0008], ["Ga", 0.5049, 0.4965, 0.9989], ["Ga", 0.6685, 0.8322, 0.0017], ["Ga", 0.4943, 0.994, 0.001], ["Ga", 0.6707, 0.3334, 0.9974], ["Ga", 0.8338, 0.6627, 0.9979], ["Ga", 0.8351, 0.1651, 0.9988], ["N", 0.1711, 0.6704, 0.0137], ["N", 0.3311, 0.9984, 0.0146], ["N", 0.1687, 0.1669, 0.0145], ["N", 0.3376, 0.497, 0.0132], ["N", 0.5014, 0.8312, 0.0145], ["N", 0.5059, 0.332, 0.0133], ["N", 0.67, 0.6646, 0.0131], ["N", 0.8342, 0.0008, 0.014], ["N", 0.6662, 0.1642, 0.0113], ["N", 0.8347, 0.4991, 0.013], ["N", 0.9968, 0.8301, 0.0129], ["N", 0.9992, 0.3339, 0.0137], ["Ga", 0.167, 0.6676, 0.0548], ["Ga", 0.3325, 0.9996, 0.0551], ["Ga", 0.1672, 0.1667, 0.0552], ["Ga", 0.3344, 0.4993, 0.0548], ["Ga", 0.5003, 0.8334, 0.0553], ["Ga", 0.5013, 0.3332, 0.0544], ["Ga", 0.6676, 0.6659, 0.0544], ["Ga", 0.8337, 0.0007, 0.0549], ["Ga", 0.667, 0.1672, 0.0538], ["Ga", 0.8331, 0.5, 0.0542], ["Ga", 0.9989, 0.8322, 0.0544], ["Ga", 0.9994, 0.3335, 0.0547], ["N", 0.0, 0.5, 0.0684], ["N", 0.1667, 0.8333, 0.0684], ["N", 0.0, 0.0, 0.0684], ["N", 0.1667, 0.3333, 0.0684], ["N", 0.3333, 0.6667, 0.0684], ["N", 0.3333, 0.1667, 0.0684], ["N", 0.5, 0.5, 0.0684], ["N", 0.6667, 0.8333, 0.0684], ["N", 0.5, 0.0, 0.0684], ["N", 0.6667, 0.3333, 0.0684], ["N", 0.8333, 0.6667, 0.0684], ["N", 0.8333, 0.1667, 0.0684], ["Ga", 0.0, 0.5, 0.1097], ["Ga", 0.1667, 0.8333, 0.1097], ["Ga", 0.0, 0.0, 0.1097], ["Ga", 0.1667, 0.3333, 0.1097], ["Ga", 0.3333, 0.6667, 0.1097], ["Ga", 0.3333, 0.1667, 0.1097], ["Ga", 0.5, 0.5, 0.1097], ["Ga", 0.6667, 0.8333, 0.1097], ["Ga", 0.5, 0.0, 0.1097], ["Ga", 0.6667, 0.3333, 0.1097], ["Ga", 0.8333, 0.6667, 0.1097], ["Ga", 0.8333, 0.1667, 0.1097], ["N", 0.1667, 0.6667, 0.1232], ["N", 0.3333, 1.0, 0.1232], ["N", 0.1667, 0.1667, 0.1232], ["N", 0.3333, 0.5, 0.1232], ["N", 0.5, 0.8333, 0.1232], ["N", 0.5, 0.3333, 0.1232], ["N", 0.6667, 0.6667, 0.1232], ["N", 0.8333, 1.0, 0.1232], ["N", 0.6667, 0.1667, 0.1232], ["N", 0.8333, 0.5, 0.1232], ["N", 0.0, 0.8333, 0.1232], ["N", 1.0, 0.3333, 0.1232], ["Ga", 0.1667, 0.6667, 0.1646], ["Ga", 0.3333, 1.0, 0.1646], ["Ga", 0.1667, 0.1667, 0.1646], ["Ga", 0.3333, 0.5, 0.1646], ["Ga", 0.5, 0.8333, 0.1646], ["Ga", 0.5, 0.3333, 0.1646], ["Ga", 0.6667, 0.6667, 0.1646], ["Ga", 0.8333, 1.0, 0.1646], ["Ga", 0.6667, 0.1667, 0.1646], ["Ga", 0.8333, 0.5, 0.1646], ["Ga", 0.0, 0.8333, 0.1646], ["Ga", 1.0, 0.3333, 0.1646], ["N", 0.0, 0.5, 0.1781], ["N", 0.1667, 0.8333, 0.1781], ["N", 0.0, 0.0, 0.1781], ["N", 0.1667, 0.3333, 0.1781], ["N", 0.3333, 0.6667, 0.1781], ["N", 0.3333, 0.1667, 0.1781], ["N", 0.5, 0.5, 0.1781], ["N", 0.6667, 0.8333, 0.1781], ["N", 0.5, 0.0, 0.1781], ["N", 0.6667, 0.3333, 0.1781], ["N", 0.8333, 0.6667, 0.1781], ["N", 0.8333, 0.1667, 0.1781], ["Ga", 0.0, 0.5, 0.2194], ["Ga", 0.1667, 0.8333, 0.2194], ["Ga", 0.0, 0.0, 0.2194], ["Ga", 0.1667, 0.3333, 0.2194], ["Ga", 0.3333, 0.6667, 0.2194], ["Ga", 0.3333, 0.1667, 0.2194], ["Ga", 0.5, 0.5, 0.2194], ["Ga", 0.6667, 0.8333, 0.2194], ["Ga", 0.5, 0.0, 0.2194], ["Ga", 0.6667, 0.3333, 0.2194], ["Ga", 0.8333, 0.6667, 0.2194], ["Ga", 0.8333, 0.1667, 0.2194], ["N", 0.1667, 0.6667, 0.233], ["N", 0.3333, 1.0, 0.233], ["N", 0.1667, 0.1667, 0.233], ["N", 0.3333, 0.5, 0.233], ["N", 0.5, 0.8333, 0.233], ["N", 0.5, 0.3333, 0.233], ["N", 0.6667, 0.6667, 0.233], ["N", 0.8333, 1.0, 0.233], ["N", 0.6667, 0.1667, 0.233], ["N", 0.8333, 0.5, 0.233], ["N", 0.0, 0.8333, 0.233], ["N", 1.0, 0.3333, 0.233], ["H", 0.3333, 1.0, 0.2545], ["H", 0.1667, 0.1667, 0.2545], ["H", 0.3333, 0.5, 0.2545], ["H", 0.5, 0.8333, 0.2545], ["H", 0.6667, 0.6667, 0.2545], ["H", 0.6667, 0.1667, 0.2545], ["H", 0.8333, 0.5, 0.2545], ["H", 0.0, 0.8333, 0.2545], ["H", 1.0, 0.3333, 0.2545], ["O", 0.031, 0.8623, 0.9105], ["O", 0.6675, 0.6251, 0.9147], ["O", 0.1717, 0.8706, 0.7646], ["Zr", 0.6124, 0.7322, 0.8417], ["Ge", 0.8607, 0.5193, 0.8118], ["Zr", 0.5106, 0.1723, 0.8914], ["O", 0.5096, 0.1395, 0.785], ["O", 0.5048, 0.8773, 0.6821], ["Ge", 0.4115, 0.6097, 0.7792], ["O", 0.743, 0.9231, 0.83], ["O", 0.3777, 0.9317, 0.8131], ["O", 0.8091, 0.3149, 0.8827], ["Ge", 0.7911, 0.1327, 0.6832], ["Ge", 0.4204, 0.9441, 0.7045], ["O", 0.1674, 0.6884, 0.8656], ["O", 0.365, 0.2602, 0.8847], ["O", 0.5263, 0.3444, 0.6792], ["Zr", 0.3708, 0.9182, 0.7696], ["O", 0.9377, 0.6725, 0.792], ["O", 0.7009, 0.3587, 0.9577], ["O", 0.4949, 0.827, 0.9148], ["O", 0.4672, 0.7458, 0.8615], ["O", 0.8709, 0.1763, 0.6312], ["O", 0.7414, 0.01, 0.7743], ["Ge", 0.5133, 0.0928, 0.8249], ["O", 0.0803, 0.3778, 0.8618], ["O", 0.2358, 0.7299, 0.9212], ["Ge", 0.0134, 0.1649, 0.9447], ["Ge", 0.6858, 0.3622, 0.6681], ["Ge", 0.8283, 0.6611, 0.7005], ["O", 0.1473, 0.6418, 0.6813], ["O", 0.9311, 0.8117, 0.68], ["O", 0.4856, 0.0229, 0.8623], ["Zr", 0.6606, 0.8007, 0.9246], ["O", 0.3372, 0.6513, 0.9622], ["O", 0.8571, 0.1684, 0.9595], ["Ge", 0.6601, 0.488, 0.9413], ["Zr", 0.8117, 0.2874, 0.9236], ["Ge", 0.1842, 0.5546, 0.6549], ["O", 0.1348, 0.1764, 0.6747], ["O", 0.0261, 0.5311, 0.9618], ["O", 0.0129, 0.0219, 0.9626], ["Ge", 0.6513, 0.2833, 0.7681], ["O", 0.5749, 0.5213, 0.8585], ["Ge", 0.0121, 0.1713, 0.6488], ["O", 0.4102, 0.763, 0.7721], ["O", 0.8274, 0.5427, 0.8476], ["O", 0.4634, 0.9805, 0.6308], ["O", 0.8382, 0.9569, 0.9114], ["O", 0.9979, 0.1944, 0.7399], ["O", 0.6349, 0.8512, 0.6312], ["O", 0.1381, 0.8395, 0.9606], ["O", 0.842, 0.0047, 0.6698], ["Zr", 0.1337, 0.3064, 0.7095], ["O", 0.6942, 0.1488, 0.8224], ["O", 0.6597, 0.8261, 0.9634], ["O", 0.278, 0.3397, 0.841], ["Ge", 0.9392, 0.9166, 0.8877], ["O", 0.7334, 0.0574, 0.7163], ["O", 0.9837, 0.4676, 0.8215], ["O", 0.9675, 0.2695, 0.681], ["O", 0.6015, 0.3555, 0.7416], ["Zr", 0.3506, 0.819, 0.8787], ["Zr", 0.0133, 0.6729, 0.9324], ["O", 0.1998, 0.4931, 0.7261], ["Ge", 0.1688, 0.6253, 0.7179], ["Zr", 0.1663, 0.2721, 0.8842], ["Zr", 0.5193, 0.4541, 0.7228], ["Ge", 0.8674, 0.8689, 0.6526], ["O", 0.9995, 0.268, 0.9162], ["O", 0.0393, 0.0654, 0.8682], ["O", 0.7937, 0.7319, 0.6288], ["O", 0.3397, 0.1567, 0.6325], ["O", 0.7052, 0.4044, 0.796], ["O", 0.6397, 0.3982, 0.9063], ["Zr", 0.2069, 0.023, 0.9358], ["Zr", 0.1097, 0.3736, 0.8199], ["O", 0.7931, 0.7629, 0.8698], ["O", 0.831, 0.6355, 0.957], ["O", 0.8918, 0.7254, 0.7347], ["O", 0.035, 0.5923, 0.7415], ["O", 0.3284, 0.3346, 0.7067], ["O", 0.6562, 0.6238, 0.7016], ["Ge", 0.0122, 0.7217, 0.7582], ["O", 0.9627, 0.1898, 0.8082], ["O", 0.2753, 0.4591, 0.9054], ["O", 0.6228, 0.1363, 0.9187], ["O", 0.3381, 0.6894, 0.6336], ["O", 0.3324, 0.0008, 0.6816], ["O", 0.1423, 0.1554, 0.9206], ["O", 0.0198, 0.501, 0.9122], ["O", 0.1458, 0.3289, 0.9627], ["Ge", 0.4317, 0.3457, 0.8522], ["O", 0.3331, 0.1539, 0.9629], ["O", 0.4649, 0.5409, 0.7523], ["O", 0.0557, 0.4945, 0.63], ["O", 0.888, 0.6008, 0.8969], ["O", 0.799, 0.275, 0.7576], ["O", 0.7082, 0.3832, 0.632], ["Ge", 0.8234, 0.1348, 0.7477], ["O", 0.509, 0.2439, 0.8422], ["Zr", 0.3421, 0.331, 0.6598], ["Ge", 0.4916, 0.845, 0.6462], ["Ge", 0.3853, 0.8104, 0.9436], ["O", 0.5266, 0.4877, 0.9607], ["O", 0.301, 0.7973, 0.7245], ["Ge", 0.3134, 0.9954, 0.6454], ["O", 0.1711, 0.8537, 0.6308], ["O", 0.6776, 0.197, 0.6756], ["O", 0.5288, 0.6383, 0.8069], ["O", 0.2519, 0.4619, 0.6716], ["O", 0.4862, 0.0438, 0.7343], ["O", 0.2455, 0.4866, 0.7912], ["O", 0.3382, 0.0073, 0.907], ["Ge", 0.73, 0.5733, 0.8817], ["Ge", 0.7849, 0.0677, 0.8097], ["O", 0.1645, 0.2938, 0.6287], ["Zr", 0.1723, 0.4886, 0.9343], ["Zr", 0.9755, 0.4963, 0.8687], ["O", 0.4434, 0.9551, 0.9637], ["O", 0.9984, 0.0077, 0.631], ["O", 0.4577, 0.4652, 0.6312], ["O", 0.8219, 0.5065, 0.687]]}, "definitions": "The barrier for holes is the channel's valence edge less the insulator's, and that for electrons is the insulator's conduction edge less the channel's. By our own rule, the glass's valence edge passes over one filled level for every 20 anions, which in oxides usually puts it 0.2 to 0.7 eV under the highest, and with nitrogen can put it further. Its conduction edge passes over up to as many empty levels that are spread over fewer than ten atoms.", "run_times": ["r²SCAN and HSE06 on the channel's crystal (4 atoms): 11 s on 16 vCPUs (Intel Xeon).", "melt, quench and vibrations of the glass with PET-MAD, 6 runs (105 atoms): 1,312 to 3,438 s each on 4 vCPUs (AMD EPYC, Intel Xeon).", "r²SCAN relaxation of the glass in the DFT code, 6 runs (105 atoms): 125 to 722 s each on 16 vCPUs (AMD EPYC, Intel Xeon).", "levels of the glass in the DFT code, once with HSE06 and twice with dielectric-dependent PBE0, 6 runs (105 atoms): 249 to 643 s each on 16 vCPUs (AMD EPYC, Intel Xeon).", "melt and quench of the insulator on the channel with PET-MAD, 10 runs (291 atoms): 781 to 3,903 s each on 16 vCPUs (AMD EPYC, Intel Xeon).", "r²SCAN relaxation of the stack in the DFT code, 10 runs (381 atoms): 329 to 921 s each on 16 vCPUs (AMD EPYC, Intel Xeon)."]}